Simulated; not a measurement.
{"formula": "TaPdSe5", "space_group": "Cmcm", "property": "one free layer's structure and bands, and the energy to peel it off the crystal", "method": {"name": "r²SCAN+rVV10", "program": "dft", "known_error": "In our tests its exfoliation energies lay within the wide scatter of measurements for three crystals and 35% under the one measurement for a fourth, and of gapless layers only graphene has been compared, whose work function it put 0.3 eV too low."}, "notes": ["The layer's values leave out spin–orbit coupling.", "The shortest contact between the crystal's layers is Se–Se.", "The layer was relaxed with about 14 Å of vacuum between its images, keeping its symmetry, and wasn't tested for distortions or unstable vibrations. Its cell is converged to about 0.3% by its stress, with any steps made between relaxations in fixed cells.", "The space group and the ground state are the bulk crystal's, as are the sizes of the errors in the later notes, though their warnings about the method hold for the layer too."], "structure": {"free_layer": {"layer_group_in_its_standard_setting": "pmma", "cell": {"a": 3.488, "b": 14.248, "gamma": 90.0}, "columns": ["element", "x", "y", "height_Å"], "atoms": [["Pd", 0.0, 0.0, 0.0], ["Pd", 0.0, 0.5, 0.0], ["Ta", 0.5, 0.25, -0.004], ["Ta", 0.5, 0.75, 0.004], ["Se", 0.0, 0.25, -1.977], ["Se", 0.5, 0.0852, -1.354], ["Se", 0.5, 0.4148, -1.354], ["Se", 0.0, 0.6476, -1.347], ["Se", 0.0, 0.8524, -1.347], ["Se", 0.0, 0.1476, 1.347], ["Se", 0.0, 0.3524, 1.347], ["Se", 0.5, 0.5852, 1.354], ["Se", 0.5, 0.9148, 1.354], ["Se", 0.0, 0.75, 1.977]], "relaxed_in": "r²SCAN+rVV10"}, "bulk_crystal": {"cell": {"a": 3.482, "b": 12.728, "c": 14.283}, "sites": [["Pd", "4a", 0, 0, 0], ["Ta", "4c", 0, 0.4939, 0.25], ["Se", "4c", 0, 0.8402, 0.25], ["Se", "8f", 0, 0.1021, 0.1493], ["Se", "8f", 0, 0.3915, 0.0826]], "relaxed_in": "r²SCAN+rVV10", "starting_structure": "a guess, made by putting other elements into a known structure and scaling its cell"}}, "values": {"exfoliation_energy_meV_per_Å2": 19.6, "exfoliation_energy_meV_per_atom": 69, "layer_band_gap_eV": 0.0, "layer_states_at_fermi_level_per_eV_per_atom": 0.16, "layer_work_function_eV": 5.5, "layer_magnetic_order": "none", "layer_thickness_between_outermost_nuclei_Å": 3.95, "layer_strain_when_freed_percent": {"least": -0.2, "greatest": 0.2}, "layer_spacing_in_the_crystal_Å": 6.36, "shortest_contact_between_layers_Å": 3.78}, "ground_state": {"method": "r²SCAN+rVV10", "program": "dft", "energy_above_hull_meV_per_atom": 10, "magnetic_order": "none"}, "run_times": {"this_property": ["r²SCAN+rVV10 single point, 10 runs (14 atoms): from 17 s (64 k-points, cell with vacuum) to 2.0 min (704 k-points) on 16 vCPUs, summing to 9.6 min.", "r²SCAN+rVV10 relaxation in a fixed cell, 4 runs (14 atoms, 64 k-points, cell with vacuum): from 27 s (6 steps) to 49 s (4 steps) on 16 vCPUs (Intel Xeon), summing to 2.6 min.", "r²SCAN+rVV10 single point with band energies (14 atoms, 64 k-points, bands at 72 k-points, cell with vacuum): 47 s on 16 vCPUs (Intel Xeon).", "Together these used 3.5 vCPU-hours."]}}